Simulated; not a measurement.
{"formula": "Y2CoRuO6", "space_group": "P2_1/c", "property": "band gap and magnetic moments under pressure", "method": {"name": "r²SCAN+U (U = 2.3 eV on Co), from cells of slightly less and more volume with the shape and atoms relaxed, at 0 K", "program": "dft", "known_error": "In our tests of r²SCAN on nine mostly stiff crystals without moments, the gap's dE/d ln V was on average 1.0 eV from the measured one and its dE/dP 7 meV per GPa, though a soft crystal's error per GPa can be many times that, and those tests say nothing of a magnet's slopes."}, "notes": ["The remaining notes are on the crystal's structure and ground state.", "r²SCAN+U can choose the wrong magnetic order, or give one to a crystal that really has none."], "caution": "Some of these results are doubtful; see the notes after them.", "values": {"gap_slope_with_pressure_meV_per_GPa": -0.3, "gap_slope_with_log_volume_eV": 0.06, "least_direct_gap_slope_with_log_volume_eV": -0.1, "log_moment_slope_with_log_volume": 0.17, "hydrostatic_bulk_modulus_GPa": 179}, "structure": {"cell": {"a": 5.257, "b": 5.765, "c": 9.191, "beta": 124.85}, "sites": [["Y", "4e", 0.2187, 0.0792, 0.7481], ["Co", "2a", 0, 0, 0], ["Ru", "2d", 0.5, 0, 0.5], ["O", "4e", 0.1284, 0.1896, 0.4423], ["O", "4e", 0.2594, 0.6954, 0.438], ["O", "4e", 0.3815, 0.0452, 0.2587]], "relaxed_in": "r²SCAN+U (U = 2.3 eV on Co)", "starting_structure": "a guess, made by putting other elements into another crystal's structure, and relaxing or resizing it with learned potentials"}, "ground_state": {"method": "r²SCAN+U", "program": "dft", "energy_above_hull_meV_per_atom": 9, "band_gap_eV": 0.51, "magnetic_order": "antiferromagnetic"}, "notes_on_the_results": {"notes": ["With 2% less and more volume (steps of 0.02 in ln V), and the shape and atoms relaxed, in the same magnetic order, the pressure changes by +3.75 and −3.41 GPa, which is a bulk modulus of 179 GPa. Each 1% of volume changes a by 0.43%, b by 0.13% and c by 0.39%, and the angles too.", "The r²SCAN+U gap changes by +2 meV when squeezed and by +4 meV when stretched, so dE/d ln V is 0.06 eV and dE/dP is −0.3 meV per GPa. The two sides differ, so that slope is rough.", "The least direct gap changes by +1 meV when squeezed and by −3 meV when stretched, so its dE/d ln V is −0.10 eV and its dE/dP is 0.5 meV per GPa. The two sides differ, so that slope is rough.", "The integral of the spin density's size, which is 0.49 μB per atom, changes by −0.36% when squeezed and by +0.33% when stretched, so d ln m/d ln V is 0.17.", "Its elastic constants didn't settle whether the structure is mechanically stable, and these results are for it with its symmetry kept.", "A slope of under 1 eV in the volume is within the method's error, so even its sign is unsure.", "The remaining notes are on the crystal's structure and ground state.", "The crystal has moments on Ru, which has no U, and in our tests on such compounds the gap in r²SCAN+U was typically a third of HSE06's.", "The ground state leaves out spin–orbit coupling, which is strong on Ru, and can change or remove the moments, and with them the order and any gap."]}, "run_times": {"this_property": ["r²SCAN+U relaxation in a fixed cell, 9 runs (20 atoms, 180 k-points, spin-polarised): from 46 s (2 steps) to 3.6 min (5 steps) on 16 vCPUs, summing to 16 min.", "r²SCAN+U single point with band energies, 3 runs (20 atoms, 180 k-points, spin-polarised): from 41 s to 70 s (both of those: bands at 96 k-points) on 16 vCPUs, summing to 2.9 min.", "Together these used 5.2 vCPU-hours."]}}